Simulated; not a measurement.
{"formula": "Eu2Pt4AlSi3", "space_group": "P-4m2", "property": "Mössbauer parameters", "of": {"nucleus": "151Eu"}, "method": {"name": "r²SCAN", "program": "dft", "known_error": "In our tests its isomer shifts missed 26 measured ones by 1.3 mm/s on average, of a range of 14."}, "notes": ["The parameters are for atoms at rest. Velocities are for the γ ray of 21.54 keV. The coupling is eQVzz, for the ground level's tabulated quadrupole moment Q of +903 mb (Stone, IAEA, INDC(NDS)-0833, 2021).", "The isomer shift is against EuF₃, from the density at the nucleus by a straight line that is fitted to the measured shifts of 26 sites. It spreads the shifts of Eu(II) about half as widely again as they are measured. For Eu(III) it has held only in oxides and a fluoride. Beside Cl and Br, r²SCAN left that ion partly divalent, and its shift 4 mm/s too low. We haven't compared this nucleus's calculated couplings with measured ones.", "Spin–orbit coupling is left out, which can move the gradients at and beside Eu and Pt. In our tests it moved some heavy elements' by next to nothing, and Bi's in Bi₂Se₃ by over half.", "The gradients are those of the magnetic state, whose order, uneven filling of the orbitals or slight distortion can give a site a gradient or an asymmetry that the structure's symmetry forbids.", "In a metal, Eu that is really trivalent or of intermediate valence can come out too nearly divalent, with a shift that is several mm/s too low.", "The remaining notes are on the crystal's structure and ground state.", "r²SCAN puts Eu's filled 4f levels too high, which narrows the gap of a compound of divalent Eu or closes it, and its volume can be 5% too small. It also binds trivalent Eu too weakly, by about 0.6 eV for each Eu atom beyond its usual error, in our test against measurement.", "r²SCAN can choose the wrong magnetic order in a metal."], "caution": "The crystal's structure or ground state is in some doubt; see the notes after the results.", "structure": {"cell": {"a": 4.228, "c": 10.086}, "sites": [["Eu", "2g", 0, 0.5, 0.2506], ["Pt", "1a", 0, 0, 0], ["Pt", "1b", 0.5, 0.5, 0], ["Pt", "2g", 0, 0.5, 0.632], ["Al", "1c", 0.5, 0.5, 0.5], ["Si", "1d", 0, 0, 0.5], ["Si", "2g", 0, 0.5, 0.871]], "relaxed_in": "r²SCAN", "starting_structure": "a guess, made by putting other elements into another crystal's structure, and relaxing or resizing it with learned potentials"}, "values": {"sites": {"Eu": {"isomer_shift_mm_per_s": -7.5, "quadrupole_coupling_mm_per_s": 8.56, "Vzz_1e21_V_per_m2": 6.81, "asymmetry": 0.24, "Vzz_axis": "along c"}}}, "ground_state": {"method": "r²SCAN", "program": "dft", "energy_above_hull_meV_per_atom": 5, "magnetic_order": "antiferromagnetic"}, "notes_on_the_results": {"notes": ["No hyperfine field is given, since in our tests at Eu and Gd its contact part was 3 to 8 times the whole measured field.", "The remaining notes are on the crystal's structure and ground state.", "Spin–orbit coupling takes the ground state's density of states at the Fermi level from 0.76 to 0.96 per eV per atom. So large a change may come from a sharp peak, and is then unreliable."]}, "run_times": {"this_property": ["r²SCAN single point with electric field gradients, 2 runs (20 atoms, spin-polarised): 3.5 min (294 k-points) and 5.6 min (512 k-points) on 16 vCPUs (Intel Xeon)."]}}